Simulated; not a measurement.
{"formula": "HfO2", "space_group": "C2/m", "property": "spin–orbit splittings at the band edges", "method": {"name": "r²SCAN with spin–orbit coupling", "program": "dft", "known_error": "In our tests on 11 semiconductors with no atom heavier than tellurium, r²SCAN's split-off energies were typically 5% under the measured ones (in Carrier and Wei, arXiv:cond-mat/0403409), while its gaps are usually too narrow, and its spin splittings have had only one test against measurement (Sakano et al., arXiv:1205.3005)."}, "notes": ["The bands, and so the gap, were made self-consistent with spin–orbit coupling, with no atom moved.", "The crystal has an inversion, which with time reversal keeps every level twofold, so no band's spins are split.", "Coordinates of k are in the reciprocal axes of the conventional cell.", "The remaining notes are on the crystal's structure and ground state.", "The gap in r²SCAN is typically 20 to 30% too narrow, by our tests."], "values": {"r²SCAN_gap_without_the_coupling_eV": 5.48, "r²SCAN_gap_with_the_coupling_eV": 5.47, "valence_top_at": "near k = (1, 0.28, −0.5)", "conduction_bottom_at": "near k = (0.04, 0, 0.35)", "valence_spin_splitting_meV": 0, "valence_spin_splitting_coefficient_α_eV_Å": 0, "conduction_spin_splitting_meV": 0, "conduction_spin_splitting_coefficient_α_eV_Å": 0}, "measured": ["Measured on HfO2 (monoclinic, P21/c): band gap 6.0 eV (approximate).", "Measured on HfO2 (monoclinic, P21/c): band gap 5.54 eV (single crystal, optical measurement quoted from earlier work).", "Measured on HfO2 (monoclinic, P21/c): band gap 5.7 eV."], "structure": {"cell": {"a": 13.132, "b": 3.963, "c": 6.994, "beta": 107.14}, "sites": [["Hf", "4i", 0.101, 0, 0.211], ["Hf", "4i", 0.1932, 0, 0.7876], ["O", "4i", 0.0591, 0, 0.8775], ["O", "4i", 0.1302, 0, 0.5037], ["O", "4i", 0.261, 0, 0.1468], ["O", "4i", 0.3567, 0, 0.7926]], "relaxed_in": "r²SCAN", "starting_structure": "a calculated one from the Alexandria database"}, "ground_state": {"method": "r²SCAN", "program": "dft", "energy_above_hull_meV_per_atom": 82, "magnetic_order": "none"}, "notes_on_the_results": {"notes": ["Without the coupling, neither edge is a threefold level that lies clear of the other bands, so no split-off energy is given.", "The remaining notes are on the crystal's structure and ground state.", "The crystal lies 82 meV per atom above another structure of this formula, a measured one (COD 1528988) in space group P2_1/c."]}, "run_times": {"this_property": ["r²SCAN+SOC single point with band energies (12 atoms, 72 k-points, with a search for the band edges over many further k-points): 15 s on 16 vCPUs (AMD EPYC)."]}}